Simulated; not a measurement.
{"formula": "Tl2Ra2Cu2HgO8", "space_group": "I4mm", "property": "magnetic ground state among collinear orders", "method": {"name": "r²SCAN+U (U = 3 eV on Cu)", "program": "dft", "known_error": "It can choose the wrong order, or give one to a crystal that really has none, and on three antiferromagnets of divalent Cu in our tests, r²SCAN with a U made the strongest coupling 1.3 to 1.9 times the measured one."}, "notes": ["The moments are spins alone, and a site's is that within a sphere whose radius is about 0.4 of its atom's shortest bond.", "A label such as Cu1 counts that element's sites, in the structure's order.", "The values with spin–orbit coupling rest on a further run, with no atom moved and the spins started along c. All the others leave it out.", "One compound that might be among its lowest competing phases, Ra₈Cu₄Hg₄O₁₇ (structure by analogy, space group C2/m, with 33 atoms in its primitive cell), went uncalculated, so the energy above the hull may be too low.", "Nearly all the compounds of Ra from which the hull is built are copies of like elements' compounds, so a missing competing phase is likelier than usual.", "In our tests on ten oxides and oxychlorides of divalent Cu, the gap in r²SCAN with a U missed measured ones by 0.4 eV on average, and was from 1.0 too narrow to 0.4 too wide.", "Where Cu is beyond divalent, the gap and the moments can be false: r²SCAN with a U gave both to LaCuO₃, whose films are paramagnetic metals (Wang et al., arXiv:2504.07369, 2025)."], "caution": "Some of these results are doubtful; see the notes after them.", "values": {"magnetic_order": "antiferromagnetic", "kind_of_order_is_decided_in_this_method": true, "net_moment_μB_per_formula_unit": 0.0, "site_moments_μB": {"Cu1": [0.58, -0.58], "Cu2": [0.6, -0.6]}, "with_spin_orbit": {"sizes_of_spin_moments_μB": {"Cu": 0.59}}, "without_it_on_the_same_k_points": {"sizes_of_spin_moments_μB": {"Cu": 0.59}}, "list_of_orders": [{"order": "the ground state's order (spins opposed in all of the Cu1–Cu2 pairs at 3.23 Å, all of the Cu1–Cu1 pairs at 3.91 Å and all of the Cu2–Cu2 pairs at 3.91 Å)", "energy_meV_per_magnetic_atom": -165}, {"order": "spins opposed in none of the Cu1–Cu2 pairs at 3.23 Å, all of the Cu1–Cu1 pairs at 3.91 Å and all of the Cu2–Cu2 pairs at 3.91 Å", "energy_meV_per_magnetic_atom": -159}, {"order": "spins opposed in half of the Cu1–Cu2 pairs at 3.23 Å, half of the Cu1–Cu1 pairs at 3.91 Å and all of the Cu2–Cu2 pairs at 3.91 Å", "energy_meV_per_magnetic_atom": -113}, {"order": "parallel spins", "energy_meV_per_magnetic_atom": 0}]}, "structure": {"cell": {"a": 3.908, "c": 29.677}, "sites": [["Tl", "2a", 0, 0, 0], ["Tl", "2a", 0, 0, 0.2831], ["Ra", "2a", 0, 0, 0.1262], ["Ra", "2a", 0, 0, 0.8738], ["Cu", "2a", 0, 0, 0.4468], ["Cu", "2a", 0, 0, 0.5543], ["Hg", "2a", 0, 0, 0.7102], ["O", "2a", 0, 0, 0.2163], ["O", "2a", 0, 0, 0.3518], ["O", "2a", 0, 0, 0.6404], ["O", "2a", 0, 0, 0.7808], ["O", "4b", 0, 0.5, 0.0471], ["O", "4b", 0, 0.5, 0.4496]], "relaxed_in": "r²SCAN+U (U = 3 eV on Cu)", "starting_structure": "a guess, made by putting other elements into another crystal's structure, with its cell estimated from like compounds, by learned potentials and a fit to DFT's volumes"}, "ground_state": {"method": "r²SCAN+U", "program": "dft", "energy_above_hull_meV_per_atom": 42}, "notes_on_the_results": {"notes": ["By their coarse meshes of k-points, the list's energies can be several meV off.", "Spins are opposed in all of the Cu1–Cu2 pairs at 3.19 Å and in all of the Cu1–Cu1 pairs at 3.91 Å. The pairs that O bridges at over 140° are Cu–O–Cu at 3.91 Å (167 to 175°), all opposed.", "This is the lowest state found from 12 collinear starts. The list's distances and energies, per Cu, are from rougher runs with fewer k-points, on the structure relaxed from parallel spins. With the two compared states relaxed and with the full k-points, this state lies 167 meV per Cu below parallel spins. The list leaves out further states, from −80 up. In the list, the state at 0 is a metal.", "The electrons with a U may settle in several states, and this is the lowest that a search found in this cell.", "The ground state's band edges weren't searched for again with spin–orbit coupling, so its gap with that may be too wide."]}}